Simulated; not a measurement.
{"formula": "K6PuO6", "space_group": "R-3", "property": "electric field gradients and quadrupole couplings", "method": {"name": "r²SCAN+U (U = 1 eV on Pu)", "program": "dft", "known_error": "In our tests on 74 crystals, none a known magnet or with a U, 83 quadrupole couplings lay typically 10% from the measured ones, but small ones can be far off, and in four salts with nearly degenerate d orbitals Fe's Mössbauer splittings were mostly 1.6 to 3 times too large."}, "notes": ["The gradients are for atoms at rest. Vzz is the tensor's principal value of largest size. A coupling is the size of eQVzz/h, for the isotope's tabulated quadrupole moment Q (Stone, IAEA, INDC(NDS)-0833, 2021).", "Spin–orbit coupling is left out, which can move the gradients at and beside Pu. In our tests it moved some heavy elements' by next to nothing, and Bi's in Bi₂Se₃ by over half.", "The gradients are those of the magnetic state, whose order, uneven filling of the orbitals or slight distortion can give a site a gradient or an asymmetry that the structure's symmetry forbids. Where it makes a site's atoms differ, the largest is given. An NQR line leaves out the hyperfine field of that order, which would split it.", "The remaining notes are on the crystal's structure and ground state.", "With spin–orbit coupling a gap in r²SCAN+U is usually too narrow, so it needn't be nearer the real one than the gap without.", "r²SCAN+U can choose the wrong magnetic order, or give one to a crystal that really has none."], "caution": "Some of these results are doubtful; see the notes after them.", "structure": {"cell": {"a": 10.157, "c": 8.169}, "sites": [["K", "18f", 0.0477, 0.2602, 0.6625], ["Pu", "3a", 0, 0, 0], ["O", "18f", 0.0366, 0.1837, 0.1501]], "relaxed_in": "r²SCAN+U (U = 1 eV on Pu)", "starting_structure": "a guess, made by putting other elements into another crystal's structure, and relaxing or resizing it with learned potentials"}, "values": {"sites": {"K": {"Vzz_1e21_V_per_m2": -4.56, "asymmetry": 0.95, "Vzz_axis": "at 56° to its shortest bond (to O)", "isotope": "39K", "quadrupole_coupling_size_MHz": 6.65, "highest_NQR_line_MHz": 3.79}, "Pu": {"Vzz_1e21_V_per_m2": null}, "O": {"Vzz_1e21_V_per_m2": 4.36, "asymmetry": 0.59, "isotope": "17O", "quadrupole_coupling_size_MHz": 2.7, "highest_NQR_line_MHz": 0.765}}}, "ground_state": {"method": "r²SCAN+U", "program": "dft", "energy_above_hull_meV_per_atom": 0, "magnetic_order": "ferromagnetic", "kind_of_order_is_decided_in_this_method": false}, "notes_on_the_results": {"notes": ["In 10²¹ V/m², Vzz comes out as +6.75 (asymmetry 0.00) at Pu. That isn't given as a value, since the f shell may be partly filled, and this calculation can't be relied on for which of its orbitals are filled.", "Where the asymmetry is near 1, Vzz's sign and axis say little.", "The remaining notes are on the crystal's structure and ground state.", "The ground state's moments on plutonium are the spins alone, without the orbital moments that spin–orbit coupling brings. The real moments on plutonium, and their order, may be quite different, or they may vanish.", "The magnetic order is undecided, since the lowest states are too close to rank with confidence.", "The electrons with a U may settle in several states, and this is the lowest that a search found in this cell."]}, "run_times": {"this_property": ["r²SCAN+U single point with electric field gradients (13 atoms, 6×6×6 k-mesh, spin-polarised): 18 s on 16 vCPUs (AMD EPYC)."]}}